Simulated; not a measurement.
{"formula": "CrPO4", "space_group": "Imma", "property": "refractive index and optical absorption", "method": {"name": "r²SCAN+U by independent particles, moved to HSE06's gap, without excitons, local fields, phonons or spin–orbit coupling", "program": "dft", "known_error": "We have no test on magnets, and in our tests on 54 other crystals with direct gaps over 1.2 eV, it missed the refractive index measured below the gap by 3% on average."}, "notes": ["In a magnet one shift for all transitions is crude, and those within an ion's own shell, which colour many such crystals, are missing.", "The onsets share the error of HSE06's gap. In our tests on 44 magnetic insulators of 3d metals, HSE06 missed the measured gap, mostly an edge of absorption, by 0.7 eV on average, and was usually too wide.", "The remaining notes are on the crystal's structure and ground state.", "In our tests on oxides, the gap in r²SCAN with a U missed measured ones by 0.5 eV on average, and was about as often too wide as too narrow.", "r²SCAN+U can choose the wrong magnetic order, or give one to a crystal that really has none."], "values": {"refractive_index_at_long_wavelengths": 1.77, "electronic_permittivity": 3.12, "refractive_index_at_589_nm": 1.79, "refractive_index_at_589_nm_by_polarisation": {"along a": 1.75, "along b": 1.83, "along c": 1.8}, "birefringence_at_long_wavelengths": 0.071, "birefringence_at_589_nm": 0.074, "abbe_number": 39, "onset_of_direct_absorption_at_1_per_μm_eV": 4.51, "onset_above_band_gap_eV": 0.05, "onset_of_direct_absorption_at_10_per_μm_eV": 5.51, "direct_absorption_at_589_nm_per_μm": 0, "efficiency_of_an_ideal_solar_cell_0.5_μm_thick_by_direct_absorption_percent": 0.0}, "structure": {"cell": {"a": 10.451, "b": 12.935, "c": 6.316}, "sites": [["Cr", "4a", 0, 0, 0], ["Cr", "8g", 0.25, 0.1343, 0.25], ["P", "4e", 0, 0.25, 0.0823], ["P", "8g", 0.25, 0.5732, 0.25], ["O", "8h", 0, 0.1506, 0.9563], ["O", "8i", 0.1223, 0.25, 0.2271], ["O", "16j", 0.1389, 0.0096, 0.2151], ["O", "16j", 0.224, 0.1362, 0.5557]], "relaxed_in": "r²SCAN+U (U = 1 eV on Cr)", "starting_structure": "a measured one from the Crystallography Open Database"}, "ground_state": {"method": "r²SCAN+U", "program": "dft", "energy_above_hull_meV_per_atom": 0, "magnetic_order": "antiferromagnetic"}, "notes_on_the_results": {"notes": ["Every transition is moved up by 1.55 eV, which makes the least direct gap 4.48 eV, as in HSE06. That is also its band gap, to within 0.02 eV.", "The transition across r²SCAN+U's least direct gap is forbidden or nearly so: its Kane energy 2|p|²/m is under 0.01 eV. The first transition at that point whose mean Kane energy is 1 eV or more lies 2.28 eV higher.", "Some polarisation reaches 1 per μm at 4.48 eV, and at 4.70 eV all of them do, a spread of 0.21 eV. By axis, it is first reached at 4.48 eV along a, 4.70 eV along b and 4.64 eV along c.", "Up to 11 eV, the mean ε₂, smoothed, has peaks of 3.1 at 7.2 eV and 2.6 at 8.5 eV."]}, "run_times": {"this_property": ["HSE06 single point with band energies (72 atoms, 8 k-points, bands at 6 k-points, spin-polarised): 1.9 min on 32 vCPUs (AMD EPYC).", "r²SCAN+U single point with independent-particle optics, 2 runs (72 atoms, 48 k-points, spin-polarised): 2.3 min (1 k-point for the optics, 166 empty bands) and 2.6 h (253 empty bands) on 16 vCPUs (AMD EPYC).", "Together these used 43 vCPU-hours."]}}